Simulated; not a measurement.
{"formula": "AcAg3Sc4O12", "space_group": "Im-3", "property": "relaxed structure and formation energy", "method": {"name": "r²SCAN", "program": "dft", "known_error": "On oxides and halides in our tests, it missed measured formation enthalpies by 0.07 eV per atom and volumes by 1% on average."}, "notes": ["A learned potential took the relaxation's first steps, and DFT finished it. No distortion of lower symmetry was looked for, except any that an order of spins or orbitals brings, so the crystal may be unstable against one.", "The values with spin–orbit coupling rest on a further run, with no atom moved. All the others leave it out.", "The hull is built from a list of measured and predicted phases of these elements, in the same method. Most of those were relaxed by a learned potential and then loosely by DFT, which in a few left the potential's cell as it was.", "In our tests the cohesive energies of 22 transition metals missed by 0.4 eV per atom on average, and a compound carries its elements' errors in proportion.", "The formation energy is relative to fcc Ag, hcp Sc (ferromagnetic in r²SCAN, unlike the real metal; the moments lower that metal by about 40 meV per Sc atom), fcc Ac and O₂ molecules.", "Our list of phases has no other structure of this formula, so none was compared.", "Actinium has no stable isotope, so this crystal is radioactive.", "In our tests on oxides and fluorides of Cu or Ag that is beyond divalent, the gap in r²SCAN was typically 45 to 65% narrower than HSE06's, which may itself be too wide."], "values": {"formation_energy_eV_per_atom": -2.448, "energy_above_hull_meV_per_atom": 20, "cohesive_energy_eV_per_atom": 5.56, "band_gap_eV": 1.38, "gap_is_direct": false, "least_direct_gap_eV": 1.54, "density_g_per_cm3": 6.29, "volume_Å3_per_atom": 12.18, "magnetic_order": "none", "formation_energy_with_spin_orbit_eV_per_atom": -2.449, "band_gap_with_spin_orbit_eV": 1.35, "least_direct_gap_with_spin_orbit_eV": 1.51, "dimensions_of_bonding": 3, "is_polar": false, "nearest_neighbours_Å": {"Ag–O": 2.03, "Sc–O": 2.11, "Ac–O": 2.74}, "neighbours": {"Ag": "4 O at 2.03 Å [AgO₄ square, angles 82 to 98°]", "Sc": "6 O at 2.11 Å [ScO₆ octahedron]", "Ac": "12 O at 2.74 Å [AcO₁₂ icosahedron]", "O": "1 Ag at 2.03 Å, 2 Sc at 2.11 Å and 1 Ac at 2.74 Å"}, "shortest_distances_of_other_pairs_Å": {"Ag–Sc": 3.41, "Sc–Ac": 3.41, "Ag–Ag": 3.93, "Ag–Ac": 3.93, "Sc–Sc": 3.93}, "lowest_mixture_of_other_formulas": [{"formula": "Sc2O3", "space_group": "Ia-3", "share_of_atoms": 0.375, "formation_energy_eV_per_atom": -3.857, "structure_is_from": "the Materials Project"}, {"formula": "AcAg2O4", "space_group": "C2/c", "share_of_atoms": 0.35, "formation_energy_eV_per_atom": -1.485, "structure_is_by_analogy": true}, {"formula": "AgScO2", "space_group": "P6_3/mmc", "share_of_atoms": 0.2, "formation_energy_eV_per_atom": -2.498, "structure_is_from": "the Materials Project"}, {"formula": "O2", "space_group": "C2/m", "share_of_atoms": 0.075, "formation_energy_eV_per_atom": -0.028, "structure_is_from": "the Materials Project"}], "energy_above_that_mixture_meV_per_atom": 20}, "structure": {"cell": {"a": 7.869}, "sites": [["Ag", "6b", 0, 0.5, 0.5], ["Sc", "8c", 0.25, 0.25, 0.25], ["Ac", "2a", 0, 0, 0], ["O", "24g", 0, 0.1692, 0.3048]], "relaxed_in": "r²SCAN", "before_relaxation": {"source": "a calculated one from the Alexandria database", "space_group": "Im-3", "cell": {"a": 7.954}, "sites": [["Ag", "6b", 0, 0.5, 0.5], ["Sc", "8c", 0.25, 0.25, 0.25], ["Ac", "2a", 0, 0, 0], ["O", "24g", 0, 0.1697, 0.3024]]}}, "notes_on_the_results": {"notes": ["Through its 4 O, Ag shares edges with 2 Ac, and corners with 8 Sc. Through its 6 O, Sc shares faces with 2 Ac, and corners with 6 Ag and 6 Sc (Sc–O–Sc 137°). Through its 12 O, Ac shares faces with 8 Sc, and edges with 6 Ag.", "No moments survive from a start with parallel spins.", "The band gap is indirect, from N to Γ. The least direct gap lies at a point near k = (0.22, 0, 0). Here k is in the reciprocal axes of the conventional cell."]}, "run_times": {"relaxation_and_ground_state": ["The learned potential PET-MAD, first guess at the structure, which DFT may not use (20 atoms): 16 s on 4 vCPUs (AMD EPYC).", "r²SCAN single point, 3 runs (20 atoms): from 4 s (3×3×3 k-mesh) to 20 s (32 k-points, spin-polarised) on 4 vCPUs (AMD EPYC), summing to 34 s.", "r²SCAN relaxation (20 atoms, 32 k-points, 5 steps): 20 s on 4 vCPUs (AMD EPYC).", "r²SCAN single point with band energies, 2 runs (20 atoms, 32 k-points): 7 s (bands at 20 k-points) and 11 s (bands at 21 k-points) on 4 vCPUs (AMD EPYC).", "r²SCAN+SOC single point with band energies (20 atoms, 3×3×3 k-mesh, bands at 10 k-points): 30 s on 16 vCPUs (Intel Xeon).", "Together these used 14 vCPU-minutes."]}}